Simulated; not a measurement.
{"formula": "FePt", "space_group": "P4/mmm", "property": "relaxed structure and ground state", "method": {"name": "PBEsol", "program": "VASP 6.6.1", "in_general": "The crystal is relaxed with density functional theory in VASP, a plane-wave PAW code, using PBEsol, a GGA functional, with spin. DFT starts from a learned potential's guess (PET-MAD or PET-OMat) where that lies near the starting structure, and from the starting structure too where the guess goes far. A few collinear magnetic orders are tried wherever a moment survives, and the relaxation keeps the starting symmetry unless such an order lowers it. All this is at 0 K, for perfectly ordered crystals, without zero-point energy, spin–orbit coupling, a Hubbard U or long-range dispersion forces. VASP gives the energies, forces and stresses, and our own optimiser moves the atoms and the cell, with the stress corrected for the finite cutoff."}, "structure": {"cell": {"a": 2.713, "c": 3.627}, "sites": [["Fe", "1a", 0, 0, 0], ["Pt", "1d", 0.5, 0.5, 0.5]], "relaxed_in": "PBEsol", "starting_structure": "a measured one from the Crystallography Open Database", "before_relaxation": {"space_group": "P4/mmm", "cell": {"a": 2.722, "c": 3.7}, "sites": [["Fe", "1a", 0, 0, 0], ["Pt", "1d", 0.5, 0.5, 0.5]]}}, "values": {"volume_Å3_per_atom": 13.35, "density_g_per_cm3": 15.61, "formation_energy_eV_per_atom": -0.189, "band_gap_eV": 0.0, "magnetic_order": "antiferromagnetic", "net_spin_moment_μB_per_formula_unit": 0.0, "largest_atomic_spin_moment_μB": 2.89}, "measured": ["Measured at an unlisted temperature: a = 2.722 Å and c = 3.700 Å (Yuasa et al., Journal of the Physical Society of Japan 63, 3129, 1994; COD 1540807). The relaxed volume is 2.6% smaller."], "notes_on_the_results": {"notes": ["Relaxed FePt: space group P4/mmm, 2 atoms in the primitive cell, 13.35 Å³ per atom, 15.61 g/cm³", "Neighbours: Fe has 8 Pt at 2.64 Å and 4 Fe at 2.71 Å [cuboctahedron]. Pt has 8 Fe at 2.64 Å and 4 Pt at 2.71 Å [cuboctahedron].", "Formation energy: −0.189 eV per atom, from hcp Fe (space group P6_3/mmc, antiferromagnetic in PBEsol, unlike the real metal; PBEsol puts this form 36 meV per atom lower than bcc Fe) and fcc Pt (space group Fm-3m).", "Magnetism: antiferromagnetic, with no net moment. Spins are parallel out to 2.71 Å, and opposed in all of the Fe–Fe pairs at 3.63 Å and in none at 3.84 Å. The spins form alternating (001) layers, 3.6 Å apart. The moments within atomic spheres, whose radii are about 0.4 of each atom's shortest bond and so grow with it, are Fe ±2.89 μB.", "This is the lowest state found from 11 collinear starts. On the structure relaxed from parallel spins, rougher runs with fewer k-points give the states these energies in meV per Fe, by the share of Fe–Fe pairs that are opposed: this order (none at 2.69 Å, all at 3.71 Å and none at 3.80 Å), −2.2; parallel, 0; none at 2.69 Å, half at 3.71 Å and none at 3.80 Å, +3.8; half at 2.69 Å, none at 3.71 Å and all at 3.80 Å, +10.5; all at 2.69 Å, all at 3.71 Å and none at 3.80 Å, +51. With each relaxed and with the full k-points, this state lies 10.4 meV per Fe below parallel spins. The list leaves out further states, from +28 up.", "Band gap (PBEsol): none, so it is a metal. The density of states at the Fermi level, averaged over about 0.1 eV, is 0.75 per eV per atom."]}, "run_times": {"this_calculation": ["VASP, PBEsol single point, 17 runs (light settings): from 10 s (2 atoms, 1,372 k-points) to 2.3 min (8 atoms, 392 k-points, spin-polarised) on 16 vCPUs, summing to 13 min.", "The learned potential PET-OMat, finite-difference Hessian to precondition DFT's relaxation, 5 runs: from 9 s (2 atoms) to 11 s (4 atoms) on 4 vCPUs (AMD EPYC), summing to 50 s.", "VASP, PBEsol relaxation, 5 runs (spin-polarised): from 1.7 min (4 atoms, 360 k-points, 4 steps) to 3.1 min (4 atoms, 1,960 k-points, 3 steps) on 16 vCPUs, summing to 11 min.", "VASP, PBEsol single point with band energies (4 atoms, 1,960 k-points, bands at 205 k-points, spin-polarised): 1.7 min on 16 vCPUs (AMD EPYC).", "Together these used 6.7 vCPU-hours."]}}